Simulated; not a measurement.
{"material": "amorphous Mg₀.₆B₀.₄O₁.₂ on 4H-SiC", "family": "amorphous insulators on GaN and silicon carbide", "design": {"channel": "4H-SiC", "host": "Mg", "guest": "B", "share": 0.4, "nitrogen": 0}, "what": "band alignment of amorphous Mg₀.₆B₀.₄O₁.₂ on 4H-SiC(0001)", "method": "The line-up is the mean of 10 stacks in r²SCAN, and the insulator's edges are the median of 6 vibrating cells in dielectric-dependent PBE0. All were quenched with the learned potential PET-MAD. The channel's edges are HSE06's, with spin–orbit coupling. The code is our DFT code, but for the channel's lattice and spin–orbit shift and the permittivity, which are VASP's. The interfaces are abrupt, with no interlayer. A stack has a gap if r²SCAN gives it over 0.3 eV at its one k-point. The others are averaged in, and the barriers are unsound if they are the majority. The optical permittivity is from r²SCAN in VASP.", "check_against_measurements": {"summary": "Barriers for holes were compared with 18 photoemission values from three groups, mostly of simple oxides on GaN. A change of insulator within one group's values was 0.63 eV off, against 1.03 eV for predicting no change, but among the metal oxides alone it was hardly better than predicting no change. Barriers for electrons failed the same check (1.6 eV off, no better than no change), and oxynitrides, the interface's own dipole and the other properties are unchecked.", "properties": {"barrier for holes": {"bar": "missed, with an error in a change of 0.63 eV, where 0.5 was allowed and predicting no change gives 1.03", "least_change_taken_as_resolved": "0.65 eV"}}, "failed": {"barrier for electrons": "an error in a change of 1.63 eV, against a bar of 0.50 and 1.60 for predicting no change"}}, "known_limit": "Against 12 measured cases on GaN and SiC, ten of this method's conduction edges were within about 0.8 eV, as often high as low. MgO's was about 3 eV too low, and that of an oxide of Al and Ti 1.5 eV too high. So a change in the barrier for electrons between insulators was no better than predicting none.", "caveats": ["By our own rule, a cell is partly crystallised if its cations' strongest Bragg peak is over half a perfect crystal's. Glassy ones have 0.15 to 0.4 of it, and some lie between.", "The hybrid's gaps of these glasses can miss those of real films by about 2 eV either way. Silica's is 9.9 eV against a measured 8.9 (Afanas'ev and Stesmans, 2000), and MgO's barriers on GaN are 2.3 eV for holes and 0.1 for electrons, against a measured 1.2 and 2.8 (Supardan and colleagues, 2019)."], "why_null": "On GaN, this method put the conduction edge about 3 eV too low for MgO, and 1.5 eV too high for an oxide of Al and Ti, so it gives no barrier for electrons for insulators like those.", "percent_of_stacks_with_a_gap": 100.0, "channel_gap_ev": 3.137, "values": {"electron_barrier_ev": null, "hole_barrier_ev": 3.028, "insulator_gap_ev": 7.502, "density_g_cm3": 2.448, "optical_permittivity": 2.427}, "standard_errors_of_sampling": {"electron_barrier_ev": null, "hole_barrier_ev": 0.21, "insulator_gap_ev": 0.094, "density_g_cm3": 0.036, "optical_permittivity": 0.03}, "partly_crystallised_but_counted_with_the_rest": {"stacks": "0 of 10", "cells_of_the_glass": "0 of 6"}, "definitions": "The barrier for holes is the channel's valence edge less the insulator's, and that for electrons is the insulator's conduction edge less the channel's. By our own rule, the glass's valence edge passes over one filled level for every 20 anions, which in oxides usually puts it 0.2 to 0.7 eV under the highest, and with nitrogen can put it further. Its conduction edge passes over up to as many empty levels that are spread over fewer than ten atoms.", "run_times": ["r²SCAN and HSE06 on the channel's crystal in our DFT code (8 atoms): 8 s on 16 vCPUs (Intel Xeon).", "melt, quench and vibrations of the glass with PET-MAD, 6 runs (132 atoms): 3,853 to 4,611 s each on 4 vCPUs (AMD EPYC).", "r²SCAN relaxation of the glass in our DFT code, 6 runs (132 atoms): 146 to 517 s each on 16 vCPUs (AMD EPYC, Intel Xeon).", "levels of the glass in our DFT code, once with HSE06 and twice with dielectric-dependent PBE0, 6 runs (132 atoms): 343 to 592 s each on 16 vCPUs (Intel Xeon).", "melt and quench of the insulator on the channel with PET-MAD, 10 runs (301 atoms): 1,231 to 1,827 s each on 16 vCPUs (AMD EPYC).", "r²SCAN relaxation of the stack in our DFT code, 10 runs (397 atoms): 206 to 547 s each on 16 vCPUs (Intel Xeon)."]}